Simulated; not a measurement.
{"formula": "Ca2RuH6", "space_group": "Fm-3m", "property": "large polarons", "method": {"name": "r²SCAN, by Fröhlich's model and Feynman's solution of it, from the band masses, the Born charges and the vibrations at Γ", "program": "dft", "known_error": "In our tests on six simple semiconductors and halides, the electrons' coupling lay within 20% of the value that follows from measurements in five (listed by Devreese, arXiv:cond-mat/0004497) and was half of it in CuCl (whose measured phonon we took from memory), and holes, edges of d or f bands and compounds of Pb, Bi or Po weren't tested."}, "notes": ["Masses are in electron masses, at the polar phonons' energy from each band edge, and α is the Fröhlich coupling. The model leaves out short-range forces, which can trap a carrier whatever its α.", "The remaining notes are on the crystal's structure and ground state.", "The gap in r²SCAN is typically 20 to 30% too narrow, by our tests."], "values": {"electron_frohlich_coupling": 2.15, "electron_polaron_binding_meV": 97, "electron_polaron_mass_m_e": 1.1, "hole_frohlich_coupling": 9.85, "hole_polaron_binding_meV": null, "hole_polaron_mass_m_e": null, "mean_longitudinal_polar_phonon_meV": 44}, "structure": {"cell": {"a": 7.186}, "sites": [["Ca", "8c", 0.25, 0.25, 0.25], ["Ru", "4a", 0, 0, 0], ["H", "24e", 0.237, 0, 0]], "relaxed_in": "r²SCAN", "starting_structure": "a calculated one from the Materials Project"}, "ground_state": {"method": "r²SCAN", "program": "dft", "energy_above_hull_meV_per_atom": 0, "magnetic_order": "none"}, "notes_on_the_results": {"notes": ["ε∞ is 4.31 and ε₀ is 10.9, and 1/ε∞ − 1/ε₀, as a mean over directions, is 0.140. The longitudinal polar modes that screen most lie between 35 and 204 meV. One mean stands for them only roughly.", "Electrons, at X: the conductivity mass is 0.70, and α uses ⟨√m⟩² = 0.70. Summed over the polar modes, α is 2.15, and with a mean phonon of 44 meV the length √(ħ/2mω) is 11.2 Å. The polaron is bound by 96.7 meV, and its mass is 1.1.", "Holes, at W: the conductivity mass is 12, and α uses ⟨√m⟩² = 15. Summed over the polar modes, α is 9.85, and with a mean phonon of 44 meV the length √(ħ/2mω) is 2.4 Å. The polaron is bound by 574 meV, and its mass is 16000. With the band's anisotropy, the coupling is taken to add to the polaron's mass as α = 17.01 would in a round band. By direction and band, the masses run from about 5.7 to 110 or more, so one mass stands for them only roughly. The polaron's binding and mass count as no value, since so strongly coupled a carrier may well trap itself and hop, which a large polaron's model doesn't describe."]}, "run_times": {"this_property": ["r²SCAN DFPT Γ-point phonons, permittivity and Born charges with their ground state (9 atoms, 6×6×6 k-mesh, further k-points of its own for the field's response): 12 s on 16 vCPUs (Intel Xeon).", "r²SCAN single point with band energies, 2 runs (9 atoms, 5×5×5 k-mesh, bands at 56 k-points): 7 to 8 s each on 4 vCPUs (AMD EPYC).", "Together these used 4.2 vCPU-minutes."]}}